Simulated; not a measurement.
{"formula": "Sr3Th2ZrAs6", "space_group": "C2/m", "property": "electric field gradients and quadrupole couplings", "method": {"name": "r²SCAN+rVV10", "program": "dft", "known_error": "In our tests on 74 crystals, 83 quadrupole couplings of various elements lay typically 10% from the measured ones, and within 25% four times in five, though small ones can be far off."}, "notes": ["The gradients are for atoms at rest. Vzz is the tensor's principal value of largest size. A coupling is the size of eQVzz/h, for the isotope's tabulated quadrupole moment Q (Stone, IAEA, INDC(NDS)-0833, 2021). A site's number counts its element's sites in the structure's order.", "Spin–orbit coupling is left out, which can move the gradients at and beside Th. In our tests it moved some heavy elements' by next to nothing, and Bi's in Bi₂Se₃ by over half.", "We haven't compared a gradient at Th with measurement, so the known error doesn't cover it.", "The remaining notes are on the crystal's structure and ground state.", "With spin–orbit coupling a gap in r²SCAN+rVV10 is usually too narrow, so it needn't be nearer the real one than the gap without."], "caution": "The crystal's structure or ground state is in some doubt; see the notes after the results.", "values": {"sites": {"Sr1": {"Vzz_1e21_V_per_m2": 3.17, "asymmetry": 0.41, "isotope": "87Sr", "quadrupole_coupling_size_MHz": 23.4, "highest_NQR_line_MHz": 3.84}, "Sr2": {"Vzz_1e21_V_per_m2": -1.94, "asymmetry": 0.56, "isotope": "87Sr", "quadrupole_coupling_size_MHz": 14.3, "highest_NQR_line_MHz": 2.32}, "Th": {"Vzz_1e21_V_per_m2": 4.31, "asymmetry": 0.03, "isotope": "229Th", "quadrupole_coupling_size_MHz": 324, "highest_NQR_line_MHz": 97.2}, "Zr": {"Vzz_1e21_V_per_m2": -0.129, "asymmetry": 0.72, "isotope": "91Zr", "quadrupole_coupling_size_MHz": 0.548, "highest_NQR_line_MHz": 0.152}, "As1": {"Vzz_1e21_V_per_m2": 4.58, "asymmetry": 0.14, "Vzz_axis": "towards a neighbouring Zr", "isotope": "75As", "quadrupole_coupling_size_MHz": 34.4, "highest_NQR_line_MHz": 17.3}, "As2": {"Vzz_1e21_V_per_m2": 4.49, "asymmetry": 0.19, "Vzz_axis": "towards a neighbouring Zr", "isotope": "75As", "quadrupole_coupling_size_MHz": 33.8, "highest_NQR_line_MHz": 17.0}}}, "structure": {"cell": {"a": 7.354, "b": 12.741, "c": 7.535, "beta": 109.04}, "sites": [["Sr", "2a", 0, 0, 0], ["Sr", "4g", 0, 0.3312, 0], ["Th", "4h", 0, 0.1663, 0.5], ["Zr", "2d", 0, 0.5, 0.5], ["As", "4i", 0.2563, 0, 0.7227], ["As", "8j", 0.2334, 0.3406, 0.7223]], "relaxed_in": "r²SCAN+rVV10", "starting_structure": "a calculated one from the Alexandria database"}, "ground_state": {"method": "r²SCAN+rVV10", "program": "dft", "energy_above_hull_meV_per_atom": 22, "magnetic_order": "none"}, "notes_on_the_results": {"notes": ["By Löwdin's projections, As1's p orbital along the axis of Vzz holds 1.31 electrons, and the two across it 1.33 each on average; As2's p orbital along the axis of Vzz holds 1.32 electrons, and the two across it 1.33 each on average. These counts move charge from anions to cations, so they compare only between sites with like neighbours, and to about 0.03 electron. In our tests an imbalance of under 0.2 electron followed the gradient poorly.", "The remaining notes are on the crystal's structure and ground state.", "In r²SCAN+rVV10, a gap as narrow as this crystal's is often half the real one, or less."]}, "run_times": {"this_property": ["r²SCAN+rVV10 single point with electric field gradients (12 atoms, 5×5×5 k-mesh): 6 s on 16 vCPUs (AMD EPYC).", "r²SCAN+rVV10 single point (12 atoms, 5×5×5 k-mesh): 20 s on 16 vCPUs (Intel Xeon).", "Together these used 6.9 vCPU-minutes."]}}